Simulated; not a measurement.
{"formula": "CsLiPaTe3", "space_group": "P2_1/m", "property": "refractive index and optical absorption", "method": {"name": "r²SCAN+rVV10 by independent particles, moved to HSE06's gap, without excitons, local fields, phonons or spin–orbit coupling", "program": "dft", "known_error": "We have no test on magnets, and in our tests on 54 other crystals with direct gaps over 1.2 eV, it missed the refractive index measured below the gap by 3% on average."}, "notes": ["Spin–orbit coupling, which is left out, splits a partly filled f shell, and may change the gap and this spectrum markedly.", "The onsets share the error of HSE06's gap. We have no test on such magnets, and in our tests on four magnetic dioxides of actinides HSE06 missed the measured gap by 0.3 eV on average.", "The remaining notes are on the crystal's structure and ground state.", "Few compounds of Pa have been made, so a missing competing phase is likelier than usual.", "A partly filled 5f shell has several states in r²SCAN, and a calculation can end in one that is up to 0.1 eV per atom above the lowest, with another gap and another ranking of the magnetic orders.", "With moments on an open 5f shell, the gap in r²SCAN+rVV10 was typically one to two thirds of HSE06's in our tests, both without spin–orbit coupling, which may narrow them.", "With spin–orbit coupling a gap in r²SCAN+rVV10 is usually too narrow, so it needn't be nearer the real one than the gap without.", "r²SCAN+rVV10 can choose the wrong magnetic order, or give one to a crystal that really has none."], "caution": "Some of these results are doubtful; see the notes after them.", "structure": {"cell": {"a": 10, "b": 4.583, "c": 10.658, "beta": 109.04}, "sites": [["Cs", "2e", 0.2165, 0.25, 0.2628], ["Li", "2e", 0.079, 0.25, 0.5987], ["Pa", "2e", 0.6837, 0.25, 0.1526], ["Te", "2e", 0.1197, 0.25, 0.8729], ["Te", "2e", 0.53, 0.25, 0.8437], ["Te", "2e", 0.7909, 0.25, 0.4503]], "relaxed_in": "r²SCAN+rVV10", "starting_structure": "a calculated one from the Alexandria database"}, "values": {"refractive_index_at_long_wavelengths": 2.27, "electronic_permittivity": 5.15, "refractive_index_at_589_nm": 2.43, "refractive_index_at_589_nm_by_polarisation": {"at 27° from a": 2.27, "at 52° from c": 2.5, "at 28° from b": 2.51}, "birefringence_at_long_wavelengths": 0.162, "birefringence_at_589_nm": 0.234, "abbe_number": null, "onset_of_direct_absorption_at_1_per_μm_eV": 2.3, "onset_above_band_gap_eV": 0.13, "onset_of_direct_absorption_at_10_per_μm_eV": 3.67, "direct_absorption_at_589_nm_per_μm": 0, "efficiency_of_an_ideal_solar_cell_0.5_μm_thick_by_direct_absorption_percent": 11.8}, "ground_state": {"method": "r²SCAN+rVV10", "program": "dft", "energy_above_hull_meV_per_atom": 5, "magnetic_order": "antiferromagnetic"}, "notes_on_the_results": {"notes": ["Every transition is moved up by 1.41 eV, which makes the least direct gap 2.18 eV, as in HSE06. That is also its band gap, to within 0.02 eV.", "The transition across r²SCAN+rVV10's least direct gap is forbidden or nearly so: its Kane energy 2|p|²/m is under 0.01 eV. The first transition at that point whose mean Kane energy is 1 eV or more lies 2.40 eV higher.", "Some polarisation reaches 1 per μm at 2.20 eV, and each has done so by 2.82 eV. But they don't all reach it at once until 3.38 eV.", "Up to 9 eV, the mean ε₂, smoothed by 0.1 eV, has peaks of 0.27 at 2.4 eV, 6.8 at 4.4 eV and 7.3 at 7.6 eV.", "The mean index rises by 0.0875 from 656 to 486 nm, for an Abbe number of 16.3, which doesn't count, since the crystal absorbs at or near those wavelengths.", "Sunlight (AM1.5G) offers 11.1 mA/cm² above the band gap of 2.17 eV, of which a film 500 nm thick on a mirror, with no reflection at its front, absorbs 6.9. With only the radiative loss of a perfect absorber with that gap, a film's efficiency would be 11.8%. That is as uncertain as the absorption near the edge.", "The shift exceeds the gap that it corrects, so the strength of the absorption near the edge is uncertain. Where that absorption is strong, the index is uncertain too, even at long wavelengths. In a magnet one shift for all transitions is crude, and those within an ion's own shell, which colour many such crystals, are missing. With Pa, spin–orbit coupling could lower the edge by anything from almost nothing to about 1.2 eV, and no value from this spectrum is corrected for that. If p, d or f levels of Pa and Te form a band edge, spin–orbit coupling mixes them, which can brighten a weak or forbidden transition, though not one that parity forbids, and can shrink the spread between polarisations. r²SCAN+rVV10 misplaces the f levels of Pa, so the transitions from or to them are unreliable.", "The remaining notes are on the crystal's structure and ground state.", "The ground state's moments on protactinium are the spins alone, without the orbital moments that spin–orbit coupling brings. The real moments on protactinium, and their order, may be quite different, or they may vanish.", "The ground state's band edges weren't searched for again with spin–orbit coupling, so its gap with that may be too wide."]}, "run_times": {"this_property": ["HSE06 single point with band energies, 2 runs (24 atoms, 8 k-points, bands at 4 k-points, spin-polarised): 28 to 33 min each on 32 vCPUs (Intel Xeon).", "PBEsol+U single point, 2 runs (24 atoms, 4 k-points, spin-polarised): 59 s to 9.3 min each on 4 vCPUs (Intel Xeon).", "PBEsol+U search for the lowest filling of the orbitals (24 atoms, 4 k-points, spin-polarised, light settings): 8.8 min on 4 vCPUs (Intel Xeon).", "r²SCAN+rVV10 single point with independent-particle optics, 2 runs (24 atoms, 48 k-points, spin-polarised): 11 min (1 k-point for the optics, 90 empty bands) and 2.7 h (202 empty bands, k·p interpolation between the k-points) on 16 vCPUs (Intel Xeon).", "Together these used 80 vCPU-hours."]}}